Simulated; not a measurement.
{"formula": "CaZnO2", "space_group": "Pna2_1", "property": "point defect", "of": {"defect": "N on O's site", "site": ["O", "4a", 0.1031, 0.1405, 0.4508]}, "method": {"name": "r²SCAN supercell at one k-point, searched from several starting structures in PBEsol, corrected for its size, and set against HSE06's band edges", "program": "VASP 6.6.1, with our DFT code for the band edges and the permittivity, and pydefect 0.10.1 for the correction", "known_error": "Twenty-four acceptors' levels were 0.26 eV from measured ones on average, and mostly too deep; formation energies were 0.5 eV off for Schottky and Frenkel pairs, nearly all in halides, and a like calculation of neutral oxygen vacancies was 0.8 eV off."}, "notes": ["Charges from +1 to −1 were calculated, in a supercell of 64 atoms whose images lie 10.3 Å apart. There, at one mean-value k-point, away from Γ, VASP relaxed twelve defect structures with PBEsol, and then, with r²SCAN, the best at each charge that the defect held. A relaxation stops, often at its first step in the second functional, once it is predicted to gain under 4 meV more in the first or 8 meV in the second, and that gain is counted. One that runs out of steps may have up to 50 meV left. The size correction (after Kumagai and Oba) uses a static permittivity of 7.2 to 11.1 by axis. Of two sites it is on the one that is lowest at a charge of −1, by 0.41 eV in PBEsol. Its other charges were started only there, and on another site its levels may differ.", "Each charge's spin was chosen at a k-point that splits degenerate levels, and in PBEsol unless another came close there, so a higher one may be the true one. Only the nearest neighbours are listed, so longer bonds may be left out. HSE06 often makes so wide a gap too narrow, by a few tenths of an eV or, in the widest, by over 2 eV, so levels may lie further from one edge or both than is given, and one just inside the true gap may be missed. The edges' error also passes into the formation energies of charged states, and of those with a shallow or localised carrier.", "The remaining notes are on the crystal's structure and ground state.", "The gap in r²SCAN is typically 20 to 30% too narrow, by our tests."], "caution": "Some of these results are doubtful; see the notes after them.", "values": {"host_band_gap_eV": 3.84, "stable_charges": [1, 0, -1], "transition_levels": [{"charges": "+1/0", "above_valence_band_eV": 1.01, "below_conduction_band_eV": 2.83}, {"charges": "0/-1", "above_valence_band_eV": 2.2, "below_conduction_band_eV": 1.64}], "formation_energy_with_fermi_level_at_valence_band_top_eV": {"+1": 1.6, "0": 2.61, "-1": 4.81}, "formation_energy_with_fermi_level_in_mid_gap_eV": 2.61, "growth_for_these_energies": {"favours_the_defect": "most", "chemical_potentials_from_elements_at_0_K_eV": {"N": -1.03, "O": -3.27}, "in_equilibrium_with": ["the phases into which the crystal would decompose, in its place", "N₂ gas at 1000 K and 1 bar", "elemental Zn", "solid ZnO from the Materials Project"]}, "unpaired_electrons": {"+1": 2, "0": 1, "-1": 0}, "capture_of_a_carrier": {"charge_before": -1, "captures": "hole", "zero_phonon_line_eV": 2.2, "relaxation_energy_eV": 0.8, "mean_phonon_energy_meV": 47, "huang_rhys_factor": 16.9, "classical_barrier_to_nonradiative_capture_eV": 0.62, "emission_peak_if_radiative_eV": 1.4, "emission_width_at_300_K_eV": 0.54}}, "structure": {"cell": {"a": 6.136, "b": 7.158, "c": 5.151}, "sites": [["Ca", "4a", 0.1047, 0.1218, 0], ["Zn", "4a", 0.0729, 0.6293, 0.019], ["O", "4a", 0.047, 0.6073, 0.4016], ["O", "4a", 0.1031, 0.1405, 0.4508]], "relaxed_in": "r²SCAN", "starting_structure": "a calculated one from the Alexandria database"}, "ground_state": {"method": "r²SCAN", "program": "our DFT code", "energy_above_hull_meV_per_atom": 91, "magnetic_order": "none"}, "notes_on_the_results": {"notes": ["Aligned by the mean electrostatic potential, HSE06's valence-band top lies 0.80 eV below r²SCAN's, and its conduction-band bottom 0.34 eV above r²SCAN's, whose gap is 2.71 eV with the supercell's settings. Unless it is said below, a deep level stays put while those edges move, so its depth changes by that edge's shift.", "At a charge of −1, it has 2 Zn at 1.93 Å and 3 Ca at 2.27 to 2.59 Å, where O had 2 Zn at 2.01 Å and 3 Ca at 2.28 to 2.83 Å. At a charge of 0, with one unpaired electron and 76% of the atoms' spin on one N, it has 2 Zn at 1.96 Å and 3 Ca at 2.41 to 2.99 Å, where O had 2 Zn at 2.01 Å and 3 Ca at 2.28 to 2.83 Å. At a charge of +1, with two unpaired electrons and 63% of the atoms' spin on one N, it has 2 Zn at 1.97 Å and 2 Ca at 2.56 Å, where O had 2 Zn at 2.01 Å and 3 Ca at 2.28 to 2.83 Å (of which 1 Ca is now 3.05 Å away), and lies 0.3 Å off the site.", "These energies put the crystal 91 meV per atom above its competing phases of other formulas, so it is taken as level with them, which narrows the chemical potentials' range or fixes them.", "At a charge of −1 the defect can capture a hole from the valence-band top, which frees 2.20 eV. The atoms then move, by 3.1 amu^½ Å in mass-weighted distance, and give 0.80 eV to phonons, so the emission peaks at 1.40 eV. Of that relaxation, 0.33 eV is the correction for the cell's size, mostly for the ions' polarisation beyond it. The motion and its forces are only those within the cell. By the forces that set off that motion, the phonons' mean energy is 47 meV, and so the Huang–Rhys factor is 17. That makes the band 0.46 eV wide at half its height in the cold, and 0.54 eV at 300 K. The two states' parabolas cross 0.62 eV up, which is the classical barrier to capture without light. Any error in HSE06's gap passes into these energies. Stiff modes rule the phonons' mean energy, so the Huang–Rhys factor is a lower bound. The hole is taken from its band's edge, though by this method it first traps itself in this crystal, by 0.40 eV, which would lower the zero-phonon line by as much. In our tests in GaN, this method's emission peaks were 0.15 to 0.9 eV too low.", "N₂ and O₂ are taken as no richer than at 1000 K and 1 bar, and all else is at 0 K. No growth is in equilibrium with so unstable a crystal. Its own atoms' chemical potentials are on average 0.09 eV higher than those that are used, and one element's may be many times that, which would shift the formation energies, but not the levels.", "The remaining notes are on the crystal's structure and ground state.", "Another structure of this formula, one built by analogy with a form of SrZnO₂, in space group Pnma, lies 57 meV per atom below the crystal."]}, "run_times": {"this_property": ["Our DFT code, r²SCAN single point (16 atoms, 48 k-points): 12 s on 4 vCPUs (AMD EPYC).", "Our DFT code, HSE06 single point with band energies (16 atoms, 54 k-points, bands at 1 k-point): 81 s on 16 vCPUs (AMD EPYC).", "Our DFT code, r²SCAN single point with band energies (16 atoms, 96 k-points, bands at 4 k-points): 17 s on 4 vCPUs (AMD EPYC).", "Our DFT code, r²SCAN DFPT Γ-point phonons, permittivity and Born charges with their ground state (16 atoms, 72 k-points, further k-points of its own for the field's response): 51 s on 16 vCPUs (AMD EPYC).", "pydefect, finite-size charge corrections, 12 runs: 2 to 3 s each on 4 vCPUs, summing to 26 s.", "Its runs, timed or not, include those on the perfect crystal, and any on an element, but not those behind its hull of competing phases."]}}